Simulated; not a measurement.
{"formula": "HoCo4B4", "space_group": "P4_2/nmc", "property": "orbital make-up of the electronic states", "method": {"name": "r²SCAN, with Löwdin's projections of the states", "program": "our DFT code", "known_error": "In our tests on 61 crystals, our DFT code and VASP agreed within 0.05 eV on a centre and 1 point on a share nine times in ten, but another choice of orbitals often changes a share by 10 to 60% of itself, and typically moves a centre by 0.1 eV, or by 0.3 for an early metal's d and 0.7 for a metal's p."}, "notes": ["Our DFT code projects the states on free atoms' orbitals, made orthogonal by Löwdin's method, and our own script averages over energy, so counts and shares are approximate.", "A shell's centre is the mean energy of the middle 80% of its filled states, over all its element's atoms, and its marks are the means around their 10% and 90% points. Its count includes its share of the bonds, so a formally empty shell has one too.", "Energies are from the Fermi level, and states are counted down to −12 eV, or −17 for Ho 5d and B 2p. A shell may have gaps between its marks, so its centre is a mean and needn't be a level. Weight in a distant band can pull a mark far out, and the centre too.", "Densities of states are of both spins, and are converged to about 5%, except beside narrow peaks and in dips. Those at the Fermi level are averaged over about 0.1 eV, so beside a steep edge they take in its tail.", "The rest of the states lies in shells that aren't named, such as most elements' outer s, or in no orbital, as between the atoms. Most metals' empty p shells aren't projected on, so their neighbours' counts and shares take in part of that weight.", "The d shell of Ho is wide enough to take in part of the neighbours' states, so its weight in the filled states and at the Fermi level can be too high.", "The remaining notes are on the crystal's structure and ground state.", "A real form can lie above another if it is made at high pressure or temperature. DFT can also misrank two forms, as r²SCAN puts rutile above anatase, and hcp Co above bcc.", "Ho is calculated as trivalent, with its 4f electrons held in the core, so their moment and levels are left out. Its PAW file is pslibrary's, regenerated with an added f projector that was set by agreement with VASP.", "r²SCAN puts the magnetic metals Cr, Fe and Co too low in energy beside many of their compounds, so one that has been made can seem unstable, most of all where that element is among its competing phases.", "r²SCAN can give a metal moments that are too large, or that the real one lacks, and can choose the wrong order."], "caution": "The crystal's structure or ground state is in some doubt; see the notes after the results.", "structure": {"origin_choice": 2, "cell": {"a": 4.982, "c": 6.907}, "sites": [["Ho", "2a", 0.75, 0.25, 0.75], ["Co", "8g", 0.25, 0.5044, 0.6153], ["B", "8g", 0.25, 0.0743, 0.9099]], "relaxed_in": "r²SCAN", "starting_structure": "a calculated one from the Materials Project"}, "values": {"filled_shells": {"Ho 5d": {"electrons_per_atom": 2.2, "centre_eV": -3.87, "lower_mark_eV": -9.3, "upper_mark_eV": -0.7}, "Co 3d": {"electrons_per_atom": 7.8, "centre_eV": -2.46, "lower_mark_eV": -5.0, "upper_mark_eV": -0.9}, "B 2p": {"electrons_per_atom": 2.6, "centre_eV": -4.6, "lower_mark_eV": -8.2, "upper_mark_eV": -1.7}}, "states_at_the_fermi_level_per_eV_per_atom": 0.35, "mean_states_per_eV_per_atom_in_ranges_from_the_fermi_level": {"−1.5 to 0 eV": 0.8, "−0.3 to 0 eV": 0.42, "0 to 0.3 eV": 0.38, "0 to 1.5 eV": 0.48}, "shares_at_the_fermi_level_percent": {"Co 3d": 66, "B 2p": 20, "Ho 5d": 8, "the rest": 5}, "states_at_the_fermi_level_per_eV_per_atom_of_its_element": {"Ho 5d": 0.27, "Co 3d": 0.52, "B 2p": 0.16}}, "ground_state": {"method": "r²SCAN", "program": "our DFT code", "energy_above_hull_meV_per_atom": 8, "magnetic_order_without_4f_moments": "antiferromagnetic", "kind_of_order_is_decided_in_this_method": false}, "notes_on_the_results": {"notes": ["Within 1.5 eV of the Fermi level the density of states, per eV and atom and averaged over about 0.1 eV, is highest (1.33) at −1.15 eV. It stays above half of that from −2.93 to −0.78 eV, which reaches beyond those 1.5 eV. Within 1.5 eV of the Fermi level it is lowest (0.28) at the upper end of that range.", "The remaining notes are on the crystal's structure and ground state.", "The crystal lies 8 meV per atom above another structure of this formula, one built by analogy with a form of SmCo₄B₄, in space group P4_2/n.", "The magnetic order is undecided, since the lowest states are too close to rank with confidence.", "In its magnetic order, a distortion shifts atoms by up to 0.01 Å, which is averaged out in the structure that is given."]}, "run_times": {"this_property": ["Our DFT code, r²SCAN single point with density of states (36 atoms, 6×6×6 k-mesh, 11×11×11 k-mesh for the density of states, spin-polarised): 2.7 min on 16 vCPUs (AMD EPYC)."]}}